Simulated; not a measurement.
{"step": "Al(N(CH3)2)(CH3)* → Al(CH3)* + N(CH3)2*", "face": "Al₃Ta(110)", "about": "Part of a network of reactions for the thermal atomic layer deposition of Al3Ta on itself. The slab was cut from the crystal at rev-vdW-DF2's lattice (a = 3.846, c = 8.550 Å), and is 8.1 Å thick, with its lowest 57% of atoms held and Al outermost. In rev-vdW-DF2 it had the lowest surface energy of 23 endings of 9 low-index faces that aren't polar, each in its smallest cell, at chemical potentials midway between those of the film's equilibria with its two neighbouring solids. In rev-vdW-DF2's tests of this slab with Cl, CO and an adatom, a finer k-mesh than the energies' moved an energy of adsorption by up to 0.01 eV (0.7%), a wider cell (where the site was the same) by 0.01 eV (0.6%), and more held layers by 0.04 eV (2.3%), where the percentages are of those energies' mean size.", "method": "Plane-wave PAW DFT in our DFT code. rev-vdW-DF2 made the structures and vibrations, from starts that learned potentials proposed, and r²SCAN+rVV10, optB88-vdW and RPBE are single points on those structures. optB88-vdW is close kin to rev-vdW-DF2, so their agreement shows little, and RPBE has no dispersion, so it binds large fragments too weakly. A star marks what is adsorbed. Each fragment is alone in its cell on a clean face, where a film that grows is crowded and rough. Energies are electronic, with no zero-point energy unless they say so. The slab is Al66Ta18, with its lowest 48 atoms held, in a cell of 1.40 nm² by 25 Å, with a dipole correction. Its k-mesh is 2×2 shifted for structures and 3×3 for energies, which are extrapolated from a Gaussian smearing of 0.2 eV. Each energy had a search for lower electronic states. rev-vdW-DF2's also tested for a magnet, and the other methods have spin only where it found one. Wavenumbers are with the slab held still, so by the reduced mass the stretch of a bond to one of its atoms is too low, by up to about half where that atom is much the lighter. Reactants and products are each at their lowest found, and apart, from runs that aren't among those timed here. Atoms count as bonded within 1.22 times the sum of their covalent radii plus 0.1 Å, and hollows of different stacking aren't told apart.", "search": "The learned potential PET-MAD began 18 scans and 40 guesses with the bonds half made, and refined the lowest, which it also tried at 24 other places. Another learned potential climbed from 32 copies of the lowest tops. DFT tried 2 of the lowest paths, and a lower one may exist. Moves between sites and conformers are taken to be faster than the step. One calculator jumped between all these structures, which is the likely cause of any warning on its trajectory's energy.", "known_errors": ["Against 15 barriers of small molecules on Ru, Rh, Ir and NiAl, derived from measurements (three are those of functionals that match molecular beams, one of them RPBE), the mean absolute error was 0.41 eV (46% of the mean size) in rev-vdW-DF2, 0.50 (55%) in r²SCAN+rVV10, 0.35 (39%) in optB88-vdW and 0.16 (18%) in RPBE. On average rev-vdW-DF2 put the 7 from the gas 0.56 eV (77%) too low, the 5 splittings on the surface 0.29 eV (31%) too low and the 3 recombinations 0.28 eV (22%) too high. In rev-vdW-DF2, 29 differences between them of over 0.2 eV (0.87 on average) were 58% off, and 86% had the right sign. So rev-vdW-DF2 missed our pass mark (0.2 eV and 25%, with differences under 50% off and 85% right in sign). RPBE met it. Trends between faces are barely tested. No measured case had a halogen, a precursor or a large ligand, or was on Mo or a silicide.", "In all 26 whole reactions that were checked against tabulated enthalpies (of metal halides, carbonyls and RuO₄), all four methods put the way from the gaseous precursor to the film too far uphill, by a mean 1.6 to 1.9 eV a molecule (47% to 57% of the mean size). Their spread doesn't show this error, and how it's shared among the steps is unknown.", "A random 162 steps were searched again on PET-MAD alone, about three times as hard and from another seed. In rev-vdW-DF2 its top was over 0.1 eV lower (about 14% of a typical barrier) in 24, and that much higher in 11. Only 10 of the lower ones were converged saddles that lead to the products, and those were at most 0.5 eV lower.", "As a test of the program alone, VASP made r²SCAN+rVV10 single points on the same structures for 1099 steps of smaller fragments without spin. Its barriers differed from our DFT code's by a mean 0.004 eV (0.6% of their mean size), and by at most 0.03."], "outcome": "The top is a saddle that was converged on DFT's forces, with a negative curvature along its mode. DFT relaxations from its two sides gave the structures before and after it. Those could stop at 0.05 eV/Å, so either may be a shelf and no true minimum.", "top_above_the_reactants_eV": {"rev-vdW-DF2": 0.95, "r²SCAN+rVV10": 1.04, "optB88-vdW": 0.96, "RPBE": 0.88, "range": "0.16 eV, 17% of their mean size (0.09 eV without RPBE)"}, "reaction_energy_eV": {"rev-vdW-DF2": 0.53, "r²SCAN+rVV10": 0.61, "optB88-vdW": 0.56, "RPBE": 0.42, "range": "0.19 eV, 36% of their mean size (0.08 eV without RPBE)", "signs": "agree"}, "rates": {"about": "By transition-state theory, at kT/h over the highest in free energy of the top and the two sides, with no tunnelling, diffusion or count of equivalent paths. Where two fragments meet, a constant is per site, and is to be multiplied by both coverages. The adsorbate's atoms vibrate harmonically on a rigid slab, with imaginary modes and those under 50 cm⁻¹ raised to that, which understates the entropy of what is loosely bound.", "°C": [200, 300, 400], "forward": {"rev-vdW-DF2_zero_point_change_to_the_top_eV": -0.04, "rev-vdW-DF2_prefactor_over_the_top_at_300_°C_per_s": "1.1e+13", "log10_rate_constant_per_s": {"rev-vdW-DF2": [3.3, 5.1, 6.3], "r²SCAN+rVV10": [2.4, 4.3, 5.6], "optB88-vdW": [3.2, 5.0, 6.2], "RPBE": [4.0, 5.6, 6.8], "range": [1.6, 1.3, 1.2], "range_without_RPBE": [0.9, 0.8, 0.7]}}, "backward": {"rev-vdW-DF2_zero_point_change_to_the_top_eV": -0.03, "rev-vdW-DF2_prefactor_over_the_top_at_300_°C_per_s": "3.1e+12", "log10_rate_constant_per_s": {"rev-vdW-DF2": [8.4, 9.1, 9.6], "r²SCAN+rVV10": [8.2, 8.9, 9.5], "optB88-vdW": [8.5, 9.2, 9.7], "RPBE": [7.8, 8.7, 9.3], "range": [0.7, 0.5, 0.4], "range_without_RPBE": [0.3, 0.3, 0.2]}}}, "in_rev-vdW-DF2": {"apart": {"Al(N(CH3)2)(CH3)*": "Al to 4 Al and 1 Ta; N to 1 Al", "Al(CH3)*": "Al to 4 Al and 1 Ta", "N(CH3)2*": "N to 2 Al"}, "along_the_path": {"before": {"eV_against_the_top_on_the_structures_mesh": -0.95, "parting_Al1–N10_Å": 1.99, "bonded": "Al to 3 Al and 1 Ta; N to 1 Al"}, "top": {"eV_against_the_top_on_the_structures_mesh": 0.0, "parting_Al1–N10_Å": 3.01, "bonded": "Al to 4 Al and 1 Ta; N to 1 Al"}, "after": {"eV_against_the_top_on_the_structures_mesh": -0.46, "parting_Al1–N10_Å": 3.88, "bonded": "Al to 4 Al and 1 Ta; N to 2 Al"}}, "at_the_top": {"bonds_to_the_slab_Å": {"Al1–Ta(s)": [2.61], "Al1–Al(s)": [2.73, 2.9, 2.9, 3.16], "N10–Al(s)": [1.9]}, "own_bonds_Å": {"Al1–C2": 1.97, "C6–N10": 1.46, "N10–C11": 1.46}, "bader_charge_e": -0.57, "bader_charges_e": {"Al1": 0.95, "C2": -0.73, "C6": 0.32, "N10": -1.39, "C11": 0.32}, "work_function_eV": {"clean": 4.01, "with_it": 3.77}, "d_band_centre_of_the_bonded_atoms_when_clean_eV": 0.47, "largest_move_of_a_slab_atom_Å": 0.19, "wavenumbers_cm-1": "154i 53 76 82 120 121 132 140 152 220 226 234 257 265 477 619 631 643 922 1037 1069 1110 1133 1165 1220 1385 1391 1393 1405 1412 1424 1440 1460 2857 2862 2891 2902 2931 2946 2974 3007 3016", "structure_Å": "Al1 0.00 0.00 1.34; C2 -0.48 0.16 3.24; H3 -0.22 -0.76 3.80; H4 -1.57 0.31 3.32; H5 0.02 1.01 3.72; C6 2.88 -0.58 2.63; H7 2.89 0.29 1.95; H8 3.91 -0.73 2.98; H9 2.27 -0.32 3.52; N10 2.36 -1.76 1.95; C11 2.30 -2.90 2.85; H12 2.02 -3.82 2.31; H13 1.56 -2.74 3.66; H14 3.28 -3.08 3.34; Ta(s) 0.32 0.13 -1.25; Al(s) 1.73 -2.02 0.18; Al(s) -1.07 2.33 -0.02; Al(s) -1.10 -2.12 0.01; Al(s) 1.70 2.30 -0.01"}}, "run_times": ["a search for a fragment's poses with the learned potential PET-MAD (98 atoms): 984 s on 16 vCPUs (Intel Xeon).", "a search for a step's saddles with the learned potential PET-MAD (98 atoms): 884 s on 16 vCPUs (Intel Xeon).", "rev-vdW-DF2 search for a saddle and its ends in our DFT code, with the learned potential PET-MAD choosing the steps (98 atoms): 529 s on 16 vCPUs (AMD EPYC).", "rev-vdW-DF2 relaxation of a slab in our DFT code (84 atoms): 35 s on 16 vCPUs (AMD EPYC).", "rev-vdW-DF2 single point on a slab in our DFT code, with a search for lower electronic states, 3 runs (84 to 98 atoms): 18 to 248 s each on 16 vCPUs (AMD EPYC).", "r²SCAN+rVV10 single point on a slab in our DFT code, with a search for lower electronic states, 2 runs (84 to 98 atoms): 126 to 197 s each on 16 vCPUs (AMD EPYC).", "optB88-vdW single point on a slab in our DFT code, with a search for lower electronic states, 2 runs (84 to 98 atoms): 29 to 119 s each on 16 vCPUs (AMD EPYC, Intel Xeon).", "RPBE single point on a slab in our DFT code, with a search for lower electronic states, 2 runs (84 to 98 atoms): 28 to 72 s each on 16 vCPUs (AMD EPYC, Intel Xeon).", "searches for saddles and their ends with a learned potential, and not DFT (98 atoms): 12 s on one shared H100.", "rev-vdW-DF2 force constants of an adsorbate by finite differences in our DFT code, 3 runs (98 atoms): 345 to 1,230 s each on 16 vCPUs (AMD EPYC, Intel Xeon)."]}